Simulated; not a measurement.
{"formula": "MnSb2S4", "space_group": "C2/m", "property": "magnetic ordering temperature, exchange couplings and magnons", "method": {"name": "r²SCAN+rVV10 fit to collinear orders' energies, with a classical Monte Carlo", "program": "The DFT code and UppASD 6.0.2", "known_error": "On insulators in our tests, it came within a quarter of the measured ordering temperature for 8 of 17, and was mostly too high."}, "notes": ["The couplings are from the energies of collinear orders, with the relaxed crystal held. 13 runs were made, in cells of up to 28 atoms. The k-meshes have 18 to 36 points.", "The Curie–Weiss temperature is much rougher than an ordering temperature, and can have the wrong sign where couplings compete.", "With the same couplings, quantum spins S would have mean-field and Curie–Weiss temperatures (S + 1)/S times as large as these classical ones.", "For Cr, Mn, Fe and Ni, r²SCAN's couplings are about 1.2 to 2.2 times too strong (judging by Alaei et al., arXiv:2504.15764). Classical spins order too low, which partly hides that in the temperature.", "An element's sites are numbered as they come in the structure.", "The values leave out spin–orbit coupling.", "The remaining notes are on the crystal's structure and ground state.", "A non-collinear magnetic order, of which none was calculated, may be lower.", "Without a U, the gap in r²SCAN+rVV10 of a compound with moments on an open d shell can be several times too narrow.", "r²SCAN+rVV10 can choose the wrong magnetic order, or give one to a crystal that really has none."], "caution": "Some of these results are doubtful; see the notes after them.", "values": {"neel_temperature_K": null}, "structure": {"cell": {"a": 12.557, "b": 3.802, "c": 15.074, "beta": 113.93}, "sites": [["Mn", "2a", 0, 0, 0], ["Mn", "2c", 0, 0, 0.5], ["Sb", "4i", 0.2313, 0, 0.3736], ["Sb", "4i", 0.3547, 0, 0.1305], ["S", "4i", 0.0069, 0, 0.1674], ["S", "4i", 0.1608, 0, 0.6724], ["S", "4i", 0.3442, 0, 0.9624], ["S", "4i", 0.3876, 0, 0.5411]], "relaxed_in": "r²SCAN+rVV10", "starting_structure": "a calculated one from the Materials Project"}, "ground_state": {"method": "r²SCAN+rVV10", "program": "dft", "energy_above_hull_meV_per_atom": 2, "magnetic_order": "antiferromagnetic"}, "notes_on_the_results": {"notes": ["The fit is too poor for any of the figures below to be given as a value. Such a misfit comes from couplings of more than two spins, from orbitals that are filled differently in different orders, or from longer couplings than could be fitted.", "They are fitted to E = −Σ J e·e over pairs of unit vectors, so a positive J favours parallel spins. There are 5 couplings, out to 7.5 Å, which take in those of longer bonds. Of the couplings, 3 are too small to tell from none, and taken as none. The fit misses the energies by 1.9 meV per spin, where those energies span 17 meV per spin. The spins are Mn1 5.0 and Mn2 5.0 μB, by the orders' net moments.", "The chief couplings in meV, each with the first atom's number of such neighbours and how their spins lie: Mn1–Mn1 −8.8 (2 at 3.80 Å, opposed); Mn2–Mn2 −5.5 (4 at 6.56 Å, half opposed).", "All of one atom's couplings add up to: Mn1 +17.6, Mn2 0.00 meV. In such a sum each counts as positive where it favours this order. In the model, parallel spins lie 14 meV per spin above this order, with the structure held.", "Cooled in UppASD, the model ends in a spiral or canted state, 5.5 meV per spin below this order. That gain is 55.4% of the cooled state's energy. In that state the Mn2–Mn2 pairs at 6.56 Å that are parallel in this order have a mean cosine of −1.00.", "In a classical Monte Carlo (UppASD) the cooled state orders at 35 K, against 85 K in mean field. That state isn't the collinear order that was calculated. Its layers or chains are hardly coupled, or their couplings cancel, and a lone layer or chain of such spins never quite orders. So the Monte Carlo's figure is only an estimate: the temperature at which the order spreads across the finite sample that was simulated, or across one of its layers. Whether and where the real crystal orders would depend on its anisotropy and on quantum fluctuations, which are left out. The Curie–Weiss temperature is −76 K."]}, "run_times": {"this_property": ["r²SCAN+rVV10 single point, 11 runs (28 atoms, spin-polarised): from 17 s to 62 s (both of those: 18 k-points) on 16 vCPUs, summing to 7.2 min.", "r²SCAN+rVV10 single point, 2 runs (14 atoms, 36 k-points, spin-polarised): 31 to 38 s each on 4 vCPUs (AMD EPYC).", "UppASD, classical Heisenberg Monte Carlo temperature scan with the model's ground state (4 spins and 6 couplings per cell, supercells of some thousands of spins): 1.7 min on 16 vCPUs (AMD EPYC).", "Together these used 2.4 vCPU-hours."]}}